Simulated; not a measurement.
{"formula": "Ca2HfO4", "space_group": "Pbca", "property": "band gap under pressure", "method": {"name": "r²SCAN, from cells of slightly less and more volume with the shape and atoms relaxed, at 0 K", "program": "dft", "known_error": "In our tests of r²SCAN on nine mostly stiff crystals without moments, the gap's dE/d ln V was on average 1.0 eV from the measured one and its dE/dP 7 meV per GPa, though a soft crystal's error per GPa can be many times that."}, "notes": ["The slopes leave out spin–orbit coupling, which can change them.", "The remaining notes are on the crystal's structure and ground state.", "The gap in r²SCAN is typically 20 to 30% too narrow, by our tests."], "caution": "The crystal's structure or ground state is in some doubt; see the notes after the results.", "values": {"gap_slope_with_pressure_meV_per_GPa": 12.0, "gap_slope_with_log_volume_eV": -1.64, "least_direct_gap_slope_with_log_volume_eV": -1.56, "hydrostatic_bulk_modulus_GPa": 136}, "structure": {"cell": {"a": 5.639, "b": 5.766, "c": 11.841}, "sites": [["Ca", "8c", 0.0107, 0.0551, 0.3452], ["Hf", "4a", 0, 0, 0], ["O", "8c", 0.0955, 0.0416, 0.8321], ["O", "8c", 0.1971, 0.1989, 0.5337]], "relaxed_in": "r²SCAN", "starting_structure": "a calculated one from the Alexandria database"}, "ground_state": {"method": "r²SCAN", "program": "dft", "energy_above_hull_meV_per_atom": 37, "band_gap_eV": 4.94, "band_gap_with_spin_orbit_eV": 4.93, "magnetic_order": "none"}, "notes_on_the_results": {"notes": ["With 2% less and more volume (steps of 0.02 in ln V), and the shape and atoms relaxed, the pressure changes by +2.84 and −2.61 GPa, which is a bulk modulus of 136 GPa. Each 1% of volume changes a by 0.37%, b by 0.24% and c by 0.39%.", "The r²SCAN gap changes by +33 meV when squeezed and by −33 meV when stretched, so dE/d ln V is −1.64 eV and dE/dP is 12.0 meV per GPa.", "The least direct gap changes by +30 meV when squeezed and by −32 meV when stretched, so its dE/d ln V is −1.56 eV and its dE/dP is 11.4 meV per GPa.", "The remaining notes are on the crystal's structure and ground state.", "Another structure of this formula, one from the Materials Project in space group Pbam, lies 34 meV per atom below the crystal."]}, "run_times": {"this_property": ["r²SCAN relaxation in a fixed cell, 6 runs (28 atoms, 100 k-points): from 13 s (2 steps) to 46 s (5 steps) on 16 vCPUs, summing to 2.4 min.", "r²SCAN single point with band energies, 3 runs (28 atoms, 24 k-points, bands at 30 k-points): 8 to 18 s each on 16 vCPUs, summing to 34 s.", "Together these used 48 vCPU-minutes."]}}